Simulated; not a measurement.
{"formula": "Zr2MnRh", "space_group": "P4/mmm", "property": "optical response and colour of a metal", "method": {"name": "r²SCAN", "program": "dft", "known_error": "In our tests on 21 metals, its reflectance near 633 nm missed the measured one by 4 percentage points in the median, but by 19 to 28 in copper, TiN and AuAl₂, and in an earlier test by 38 in VN."}, "notes": ["The spectrum is that of independent particles, without local fields or spin–orbit coupling. The free electrons' damping isn't calculated, but taken as 0.1 eV. The transitions between bands are smeared by 0.1 eV, and their lifetimes, which would smooth peaks and dips, are left out.", "A reflectance is a flat surface's at normal incidence, and the colour is that of its mirror reflection in daylight. They and ε are means over polarisations. The film is free-standing and has that mean ε, and the sunlight is AM1.5G. The sphere is far smaller than the wavelength, and a value for a range is a mean over photon energy.", "These are the figures of the magnetic order that is given, and can change much with that order. The plasma energy and colour can be far off if the moments are false.", "The lowest plasmon is taken as the first energy at which ε₁ rises through zero with an ε₂ under 2, or under 5 if that zero is sharp. The strongest peak of energy loss can lie far higher. Over 8 eV ε₁ often grazes zero, so the plasmon can be many eV wide, and another zero could have counted. Its energy hasn't been tested against measurement.", "The remaining notes are on the crystal's structure and ground state.", "r²SCAN can give a metal moments that are too large, or that the real one lacks, and can choose the wrong order."], "caution": "The crystal's structure or ground state is in some doubt; see the notes after the results.", "structure": {"cell": {"a": 4.703, "c": 3.225}, "sites": [["Zr", "2e", 0, 0.5, 0.5], ["Mn", "1a", 0, 0, 0], ["Rh", "1c", 0.5, 0.5, 0]], "relaxed_in": "r²SCAN", "starting_structure": "a calculated one from the Alexandria database"}, "values": {"unscreened_plasma_energy_of_free_electrons_eV": 5.48, "least_unscreened_plasma_energy_over_polarisations_eV": 5.39, "polarisation_of_plasmon_and_onset": "none, as they are those of the mean ε", "lowest_plasmon_eV": 12.19, "interband_onset_eV": null, "reflectance_percent": {"450 nm": 45, "550 nm": 54, "633 nm": 60, "650 nm": 60}, "permittivity_at_633_nm": {"ε1": -5.8, "ε2": 19}, "interband_ε2": {"0.5 eV": 42, "0.75 eV": 41, "1 eV": 34, "1.25 eV": 29, "1.5 eV": 24, "2 eV": 18, "3 eV": 12, "5 eV": 11}, "plasmonic_quality_−ε1/ε2_at_633_nm": 0.31, "colour_CIELAB": {"L*": 79, "a*": 1, "b*": 10, "C*": 10}, "sunlight_absorbed_by_an_opaque_piece_percent": 39, "daylight_through_a_10_nm_film_percent": 28, "width_of_hyperbolic_range_eV": 0.0, "absorption_of_a_small_sphere_in_water_um2_per_um3": {"400 to 700 nm": 18, "700 to 1350 nm": 5.1}, "mean_interband_ε2_from_800_to_2500_nm": 34}, "ground_state": {"method": "r²SCAN", "program": "dft", "energy_above_hull_meV_per_atom": 108, "magnetic_order": "ferromagnetic", "kind_of_order_is_decided_in_this_method": false}, "notes_on_the_results": {"notes": ["The free electrons' plasma energy is 5.48 eV (5.4 across c and 5.7 along c). The mean ε₁ first rises through zero at 2.75 eV, but with an ε₂ of 12 that is too damped to count as a plasmon. The lowest zero that is sharp, or has little loss, is the plasmon at 12.19 eV.", "Up to 8 eV, the mean ε₂ of the transitions between bands has a local peak of 15 at 4.3 eV. It is already over 1 at 0.3 eV, the lowest energy that is looked at, so no onset is given. A clear window, in which it stays under 1 just above the plasmon, is looked for only where the plasmon lies under 5 eV.", "The absorption of a small sphere of it in water has no strong, clear peak between 0.5 and 5 eV, but rises to 47 μm² per μm³ by 5 eV. The sphere's plasmon needs ε₁ near −3.5 and a small ε₂.", "From 2.70 eV to 2.79 eV, ε₁ is negative for one polarisation and positive for another, and that is the widest of several such stretches. But to count as hyperbolic it has to be larger in size than ε₂ in both, and no such range is 0.05 eV wide. Within that stretch it comes nearest at 2.73 eV, where ε is −0.31 + 12i across c and 0.26 + 11i along c.", "The remaining notes are on the crystal's structure and ground state.", "The magnetic order is undecided, since the lowest states are too close to rank with confidence."]}, "run_times": {"this_property": ["r²SCAN single point with independent-particle optics (4 atoms, 2,744 k-points, 74 bands, k·p interpolation between the k-points, spin-polarised): 3.5 min on 4 vCPUs (Intel Xeon)."]}}